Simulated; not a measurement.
{"property": "formation energy and charge levels of a defect in a 2D semiconductor or insulator", "host": "monolayer HfS₂ (1T)", "formula": "HfS2", "defect": "an interstitial of B inside the layer", "symbol": "B_i", "series": ["Interstitials in monolayer HfS₂, with what is put in changing", "Monolayers with B as an interstitial, with the host changing"], "method": "Plane-wave PAW DFT in our DFT code, on a free-standing monolayer that repeats only in its plane, with no symmetry and no vibrations. r²SCAN+rVV10 made 87 rough relaxations in a cell of 36 sites at one k-point, from different sites, remade bonds, random moves and net spins, and from the lowest neutral shapes among 120 relaxations in the learned potential PET-MAD and in another. r²SCAN+rVV10 relaxed the lowest few at each charge in the main cell of 108 sites at Γ, and HSE06, which has no dispersion here, relaxed the lowest few of those, and each charge's shape at the next. r²SCAN+rVV10 also tried HSE06's lowest. rev-vdW-DF2 relaxed only r²SCAN+rVV10's lowest, or failing that HSE06's. Each of these three functionals has its own lattice, which is held. Forces were brought under 0.025 eV/Å. The charges from −2 to +2 were tried. The screened hybrid is a single point on HSE06's structure. It is r²SCAN with a share of exact exchange that follows the sheet's calculated screening, from 10% at short range to 100% at long range. Spin–orbit coupling is only in the values that name it, which are single points with any moment along the normal. Each listed charge's lowest state in the main cell was tested by our DFT code's search for lower electronic states. A charged cell is corrected to a lone defect by our own form of the dielectric-slab correction (after Komsa and others, Phys. Rev. X 4, 031044), with r²SCAN+rVV10's static polarisabilities and the far atoms' potentials.", "lab_check_and_known_error": "This kind missed its lab check for levels, sites and ionisation energies, and passed it for the type of doping. The levels were measured by tunnelling in Mo and W dichalcogenides on substrates, while these sheets are free, and are themselves uncertain by 0.1 to 0.35 eV. With spin–orbit shifts added, HSE06's one-electron levels missed 21 measured depths by 0.30 eV on average (14% of the gap, against a mark of 10%), mostly by being shallower, and ordered 87% of clearly different pairs rightly. Its charge transition levels missed 12 by 0.29 eV (15%), the screened hybrid's by 0.27 (14%), and both ordered only 55% rightly. HSE06 had the measured type of doping in 24 of 26 cases, and the site, shape or spin in 10 of 14, some of them measured on thicker crystals, and two hosts' ionisation energies missed by 3% on average. Before doubtful measurements were set aside those were 25 of 29, 10 of 15 and, for three hosts, 6%. No formation energy was checked against a measurement. In r²SCAN+rVV10, and mostly in Mo and W dichalcogenides, a cell about twice as large moved formation energies and levels by 0.02 eV on average (under 1% of the mean energy or gap), though a shallow carrier's can move by 0.2. In that functional VASP repeated 49 formation energies to 0.02 eV on average (0.7% of their mean size), and 99 levels to under 0.01 eV (0.3% of the gap). In 59 cases from across this kind, a search with three times the starts found an HSE06 state that was over 0.1 eV lower (4% of a typical gap) at 10 of 195 charges, by up to 0.85 eV, though at none in a Mo or W dichalcogenide.", "definitions": "A defect counts as named while its guests stay near their sites and no other atom leaves its own by most of a bond. Other defects of the same atoms, such as swaps, weren't searched in full. Charge transition levels are thermodynamic, between the lowest shapes and spins found at each charge, and include the weakly screened energy of charging a sheet in vacuum. Of the band gaps, only the screened hybrid's and G₀W₀'s have that energy too, so a level just beyond another method's edge (a negative depth) can be inside a free sheet's gap. The screened hybrid's depths can be a few tenths of an eV too large, as its gap is mostly wider than G₀W₀'s and lacks spin–orbit coupling. A substrate or a dielectric would narrow the gap, and make donors and acceptors shallower. A carrier spreads over the cell if its mean weight on the outer half of the atoms is over 60% of that on all. A charge that is only such a carrier isn't counted, and a method that doesn't hold a charge has no value for its levels. A defect that is positive at mid-gap acts as a donor, and one that is negative as an acceptor, while a neutral one may still be a deep trap. There two charges are given where a level lies within 0.1 eV, and a neutral defect's spread carrier counts as given up. The screening length is 2π times the in-plane polarisability. One-electron levels are Kohn–Sham eigenvalues above that method's valence band, aligned by the far atoms with no charge correction. They're among the ten bands on either side of the last filled one, less those that spread over the cell. Without spin or spin–orbit coupling each holds two electrons. HSE06's solid reservoirs have r²SCAN+rVV10's cells, which are scaled to its own minimum unless they hold layers, chains or molecules. In a limit that is rich in one of the host's elements, the monolayer sets the other's, and no further compound is considered. A method in which the monolayer is unstable against its elements has no such limits. Heights count from the bent sheet, and nearest atoms are in Å from the defect's middle, with z along the normal. Moments are Hirshfeld's. A small v is a vacancy.", "notes": ["B_i(+1) is counted, in r²SCAN+rVV10 and the runs that start from it, with another shape. There: One B lies 1.26 Å from the sheet's middle plane, in line with a site of Hf along the normal, with 3 S at 1.85 and 1.93 (×2) Å and 1 Hf at 2.23 Å. Of the host's atoms, these have drawn apart: Hf–S from 2.54 to 3.56 Å. The sheet bends by 0.4 Å across the cell.", "At the charge -2, r²SCAN+rVV10 didn't hold a further electron at the defect.", "The charge +3 wasn't tried, and may be stable too.", "In HSE06 the charge -1 is stable over less than 0.15 eV, which is within the method's error."], "host_values": {"lattice_constants_Å": {"HSE06": [3.649], "r²SCAN+rVV10": [3.633], "rev-vdW-DF2": [3.629]}, "bonds_in_HSE06_Å": {"Hf–S": [2.55]}, "band_gap_eV": {"HSE06": 2.18, "screened hybrid": 3.05, "r²SCAN+rVV10": 1.63, "rev-vdW-DF2": 1.22, "r²SCAN+rVV10 with spin–orbit coupling": 1.56, "G₀W₀ from r²SCAN, on HSE06's structure": 3.04}, "valence_band_from_the_vacuum_eV": {"HSE06": -7.06, "screened hybrid": -7.5, "r²SCAN+rVV10": -6.71, "rev-vdW-DF2": -6.52, "r²SCAN+rVV10 with spin–orbit coupling": -6.64}, "static_screening_length_in_r²SCAN+rVV10_Å": 101.8, "carriers_trapped_by_the_perfect_sheet": {"about": "In the same cells and methods, the sheet with no defect was searched for a pair of holes or of electrons that traps itself, from joined atoms and broken bonds, and in HSE06 for a single carrier, from a few distortions. A positive depth means that they are lower trapped than in the band, and a negative one that the state is metastable. No barrier to trapping was calculated, and none of this was checked against a measurement.", "states": [{"carriers": "two holes", "structure_in_HSE06": "Of the host's atoms, these have drawn together: S–S from 3.65 to 2.09 Å. Of the host's atoms, these have drawn apart: Hf–S from 2.55 to 3.66 Å (×2). The sheet bends by 0.2 Å across the cell.", "transition": "(+2/0)", "above_the_valence_band_eV": {"HSE06": -0.27, "screened hybrid": 0.06, "r²SCAN+rVV10": -0.7}}]}, "formation_energy_eV_per_formula_unit": {"HSE06": -5.32, "r²SCAN+rVV10": -5.21, "rev-vdW-DF2": -4.72}}, "formation_energy_when_neutral_eV": {"caution": "Some of these results are doubtful; see the notes after them.", "from α-B": {"HSE06": 3.31, "r²SCAN+rVV10": 3.23, "rev-vdW-DF2": 2.81}, "notes_on_the_results": {"caution": ["The defect overlaps its images, so this value depends on the cell's size. In r²SCAN+rVV10 it moves by +0.15 eV from Γ to the zone's boundary. In r²SCAN+rVV10 and rev-vdW-DF2 a carrier spreads over the cell, unlike in HSE06."]}}, "energy_released_as_the_free_neutral_atom_joins_the_sheet_eV": {"HSE06": 2.9, "r²SCAN+rVV10": 3.07, "rev-vdW-DF2": 3.38}, "charge_with_the_Fermi_level_at_mid_gap": {"HSE06": "+1", "screened hybrid": "+1", "r²SCAN+rVV10": "+1", "rev-vdW-DF2": "+1"}, "charges_stable_within_the_gap": {"HSE06": [2, 1, 0, -1], "screened hybrid": [2, 1, 0, -1]}, "charge_transition_levels": [{"transition": "(+2/+1)", "caution": "Some of these results are doubtful; see the notes after them.", "from_the_vacuum_eV": {"HSE06": -6.26, "screened hybrid": -6.26, "r²SCAN+rVV10": -6.27, "rev-vdW-DF2": -6.35, "r²SCAN+rVV10 with spin–orbit coupling": -6.26}, "above_the_valence_band_eV": {"HSE06": 0.79, "screened hybrid": 1.24, "r²SCAN+rVV10": 0.44, "rev-vdW-DF2": 0.17, "r²SCAN+rVV10 with spin–orbit coupling": 0.38}, "below_the_conduction_band_eV": {"HSE06": 1.39, "screened hybrid": 1.82, "r²SCAN+rVV10": 1.19, "rev-vdW-DF2": 1.05, "r²SCAN+rVV10 with spin–orbit coupling": 1.18}, "notes_on_the_results": {"caution": ["At the charge +1, r²SCAN+rVV10 has another shape or spin than HSE06, and rev-vdW-DF2 starts from that. At the charge +2 the same atoms were 0.4 eV lower as another defect, in r²SCAN+rVV10's rough search, which isn't counted."]}}, {"transition": "(+1/0)", "caution": "Some of these results are doubtful; see the notes after them.", "from_the_vacuum_eV": {"HSE06": -5.22, "screened hybrid": -5.21, "r²SCAN+rVV10": -5.34, "rev-vdW-DF2": -5.54, "r²SCAN+rVV10 with spin–orbit coupling": -5.34}, "above_the_valence_band_eV": {"HSE06": 1.84, "screened hybrid": 2.29, "r²SCAN+rVV10": 1.37, "rev-vdW-DF2": 0.98, "r²SCAN+rVV10 with spin–orbit coupling": 1.3}, "below_the_conduction_band_eV": {"HSE06": 0.34, "screened hybrid": 0.77, "r²SCAN+rVV10": 0.26, "rev-vdW-DF2": 0.24, "r²SCAN+rVV10 with spin–orbit coupling": 0.26}, "notes_on_the_results": {"caution": ["In r²SCAN+rVV10, rev-vdW-DF2 and r²SCAN+rVV10 with spin–orbit coupling a carrier spreads over the cell, unlike in HSE06. At the charge +1, r²SCAN+rVV10 has another shape or spin than HSE06, and rev-vdW-DF2 starts from that."]}}, {"transition": "(0/-1)", "caution": "Some of these results are doubtful; see the notes after them.", "from_the_vacuum_eV": {"HSE06": -4.99, "screened hybrid": -5.08, "r²SCAN+rVV10": -5.01, "rev-vdW-DF2": -5.08, "r²SCAN+rVV10 with spin–orbit coupling": -5.0}, "above_the_valence_band_eV": {"HSE06": 2.07, "screened hybrid": 2.41, "r²SCAN+rVV10": 1.7, "rev-vdW-DF2": 1.44, "r²SCAN+rVV10 with spin–orbit coupling": 1.64}, "below_the_conduction_band_eV": {"HSE06": 0.11, "screened hybrid": 0.64, "r²SCAN+rVV10": -0.08, "rev-vdW-DF2": -0.22, "r²SCAN+rVV10 with spin–orbit coupling": -0.08}, "notes_on_the_results": {"caution": ["In r²SCAN+rVV10, rev-vdW-DF2 and r²SCAN+rVV10 with spin–orbit coupling a carrier spreads over the cell, unlike in HSE06."]}}], "agreement_of_the_methods": "HSE06, r²SCAN+rVV10 and rev-vdW-DF2 agree on the sign of the formation energy from the elements, and span 0.50 eV, or 15% of the largest. HSE06, screened hybrid, r²SCAN+rVV10 and rev-vdW-DF2 agree on its charge at mid-gap. From the vacuum, the 4 functionals' (+2/+1) levels span 0.09 eV, or 4% of HSE06's gap. From the vacuum, the 4 functionals' (+1/0) levels span 0.33 eV, or 15% of HSE06's gap. From the vacuum, the 4 functionals' (0/-1) levels span 0.09 eV, or 4% of HSE06's gap.", "states": [{"charge": 2, "method": "HSE06", "net_spin_μB": 1, "structure": "One B lies 0.65 Å from the sheet's middle plane, with 3 S at 1.85 (×2) and 1.90 Å and 3 Hf at 2.31 and 2.69 (×2) Å. The sheet bends by 0.2 Å across the cell.", "largest_moments_μB": ["B 0.19", "Hf 0.17", "S 0.09", "S 0.09", "S 0.07", "Hf 0.06", "Hf 0.06"], "Bader_charges_e": ["B +1.11"], "one_electron_levels_in_the_gap_eV": {"HSE06": ["0.93: up, filled, 54% on S, 27% on Hf, 19% on B", "1.83: down, empty, 45% on S, 39% on Hf, 16% on B"], "r²SCAN+rVV10 with spin–orbit coupling": ["0.71: filled", "1.24: empty"]}, "charge_correction_eV": 1.91, "nearest_atoms": ["B 0.00 0.00 0.58", "S 1.22 1.15 1.35", "S -0.39 -1.63 1.35", "S -0.51 0.29 -1.22", "Hf 1.70 -0.98 -0.64", "Hf -0.64 2.57 0.14", "Hf -2.55 -0.74 0.14", "S -2.44 1.40 1.54", "S 3.13 -1.81 1.12"]}, {"charge": 1, "method": "HSE06", "net_spin_μB": 0, "structure": "One B lies 0.60 Å from the sheet's middle plane, with 3 S at 1.89 (×2) and 1.92 Å and 3 Hf at 2.30 and 2.47 (×2) Å. The sheet bends by 0.2 Å across the cell.", "Bader_charges_e": ["B +0.68"], "one_electron_levels_in_the_gap_eV": {"HSE06": ["0.81: filled, 53% on S, 28% on Hf, 19% on B"], "r²SCAN+rVV10 with spin–orbit coupling": ["0.91 (×2): filled"]}, "charge_correction_eV": 0.5, "nearest_atoms": ["B 0.00 0.00 0.58", "S 1.36 1.07 1.33", "S -0.25 -1.71 1.33", "S -0.40 0.23 -1.29", "Hf 1.75 -1.01 -0.53", "Hf -0.60 2.37 0.25", "Hf -2.35 -0.67 0.25", "S -2.50 1.44 1.65", "S 3.26 -1.88 1.18"], "next_states_found": [{"higher_by_eV": {"HSE06": 0.03}, "net_spin_μB": 0, "structure": "One B lies 1.21 Å from the sheet's middle plane, in a hollow, with 3 S at 1.85 and 1.93 (×2) Å and 1 Hf at 2.22 Å. Of the host's atoms, these have drawn apart: Hf–S from 2.55 to 3.59 Å. The sheet bends by 0.4 Å across the cell."}]}, {"charge": 0, "method": "HSE06", "net_spin_μB": 1, "structure": "One B lies 0.60 Å from the sheet's middle plane, with 3 S at 1.90 (×2) and 1.93 Å and 3 Hf at 2.29 and 2.45 (×2) Å. The sheet bends by 0.2 Å across the cell.", "largest_moments_μB": ["Hf 0.08", "Hf 0.06", "Hf 0.06"], "Bader_charges_e": ["B +0.61"], "one_electron_levels_in_the_gap_eV": {"HSE06": ["0.72: up, filled, 53% on S, 28% on Hf, 19% on B", "1.92: up, filled, 55% on Hf, 43% on S", "0.78: down, filled, 52% on S, 28% on Hf, 20% on B"], "r²SCAN+rVV10 with spin–orbit coupling": ["0.60: filled", "0.64: filled"]}, "nearest_atoms": ["B 0.00 0.00 -0.59", "S -1.61 -0.66 -1.35", "S 1.61 -0.66 -1.35", "S 0.00 0.45 1.29", "Hf 0.00 -2.03 0.48", "Hf 1.75 1.69 -0.25", "Hf -1.75 1.69 -0.25", "S 0.00 2.89 -1.66", "S 0.00 -3.80 -1.22"], "next_states_found": [{"higher_by_eV": {"HSE06": 0.1}, "net_spin_μB": 1, "structure": "One B lies 1.26 Å from the sheet's middle plane, bridging two atoms, with 2 S at 1.83 Å and 3 Hf at 2.39 and 2.44 (×2) Å. Of the host's atoms, these have drawn together: Hf–Hf from 3.65 to 3.22 Å. The sheet bends by 0.2 Å across the cell."}]}, {"charge": -1, "method": "HSE06", "net_spin_μB": 0, "structure": "One B lies 1.24 Å from the sheet's middle plane, bridging two atoms, with 2 S at 1.84 Å and 3 Hf at 2.28 and 2.44 (×2) Å. Of the host's atoms, these have drawn together: Hf–Hf from 3.65 to 3.20 Å. The sheet bends by 0.2 Å across the cell.", "Bader_charges_e": ["B +0.32"], "one_electron_levels_in_the_gap_eV": {"HSE06": ["0.35: filled, 55% on S, 26% on Hf, 19% on B", "1.31: filled, 40% on Hf, 40% on S, 20% on B"], "r²SCAN+rVV10 with spin–orbit coupling": ["0.25 (×2): filled", "1.09 (×2): filled"]}, "charge_correction_eV": 0.44, "nearest_atoms": ["B 0.00 0.00 -1.23", "S -1.67 -0.70 -1.56", "S 1.67 -0.70 -1.56", "Hf 0.00 -1.64 0.34", "Hf 1.60 1.52 -0.18", "Hf -1.60 1.52 -0.18", "S 0.00 0.62 1.62", "S 0.00 2.95 -1.57", "S 0.00 -3.71 -1.24"], "next_states_found": [{"higher_by_eV": {"HSE06": 0.17}, "net_spin_μB": 0, "structure": "One B lies 0.58 Å from the sheet's middle plane, with 3 S at 1.91 (×2) and 1.94 Å and 3 Hf at 2.27 and 2.44 (×2) Å. The sheet bends by 0.2 Å across the cell."}]}], "lowest_neutral_shapes_of_the_search": [{"method": "r²SCAN+rVV10, roughly, in the small cell", "above_the_lowest_eV": 0.0, "net_spin_μB": 1, "structure": "One B lies 1.27 Å from the sheet's middle plane, bridging two atoms, with 2 S at 1.83 Å and 3 Hf at 2.38 and 2.44 (×2) Å. Of the host's atoms, these have drawn together: Hf–Hf from 3.63 to 3.23 Å."}, {"method": "r²SCAN+rVV10, roughly, in the small cell", "above_the_lowest_eV": 0.03, "net_spin_μB": 1, "structure": "One B lies 0.59 Å from the sheet's middle plane, in a hollow, with 3 S at 1.90 (×2) and 1.92 Å and 3 Hf at 2.29, 2.44 and 2.48 Å."}, {"method": "r²SCAN+rVV10, roughly, in the small cell", "above_the_lowest_eV": 0.23, "net_spin_μB": 1, "structure": "One B lies 1.24 Å from the sheet's middle plane, bridging two atoms, with 2 S at 1.77 and 1.94 Å and 3 Hf at 2.28, 2.57 and 2.74 Å. Of the host's atoms, these have drawn apart: Hf–S from 2.54 to 3.45 Å and Hf–S from 2.54 to 3.95 Å. The sheet bends by 0.2 Å across the cell."}, {"method": "r²SCAN+rVV10, roughly, in the small cell", "above_the_lowest_eV": 0.55, "net_spin_μB": 1, "structure": "One B lies 0.43 Å from the sheet's middle plane, bridging two atoms, with 2 S at 1.82 and 1.85 Å and 3 Hf at 2.27 (×2) and 2.49 Å."}], "run_times": ["r²SCAN+rVV10 single point in our DFT code (36 atoms): 14 s on 4 vCPUs (AMD EPYC).", "r²SCAN+rVV10 rough relaxations of the search, up to eight in turn, in our DFT code, 15 runs (37 atoms): 68 to 1,167 s each on 4 vCPUs (AMD EPYC 9755).", "relaxations with a learned potential, and not DFT (37 atoms): 3 s on one shared H100.", "relaxations with the learned potential PET-MAD, and not DFT (37 atoms): 74 s on 16 vCPUs (AMD EPYC).", "r²SCAN+rVV10 single point in our DFT code, 6 runs (108 to 109 atoms): 43 to 152 s each on 16 vCPUs (AMD EPYC, AMD EPYC 9755, Intel Xeon 6975P-C).", "r²SCAN+rVV10 relaxation in our DFT code, 13 runs (109 atoms): 152 to 474 s each on 16 vCPUs (AMD EPYC 9755, Intel Xeon 6975P-C).", "HSE06 single point in our DFT code (108 atoms): 17 s on one H200.", "HSE06 relaxation in our DFT code, 10 runs (109 atoms): 13 to 25 s each on one H100.", "HSE06 search for a lower electronic state in our DFT code, 6 runs (109 atoms): 35 to 49 s each on one H100.", "r²SCAN+rVV10 search for a lower electronic state in our DFT code, 5 runs (109 atoms): 380 to 761 s each on 16 vCPUs (AMD EPYC 9755, Intel Xeon 6975P-C).", "screened hybrid single point in our DFT code (108 atoms): 38 s on one H200.", "screened hybrid single point with a search for a lower electronic state in our DFT code, 4 runs (109 atoms): 55 to 114 s each on one H100.", "rev-vdW-DF2 single point in our DFT code (108 atoms): 30 s on 16 vCPUs (AMD EPYC).", "rev-vdW-DF2 relaxation with a search for a lower electronic state in our DFT code, 4 runs (109 atoms): 121 to 344 s each on 16 vCPUs (AMD EPYC 9755, Intel Xeon 6975P-C).", "r²SCAN+rVV10 spin–orbit single point in our DFT code (108 atoms): 22 s on one H100.", "r²SCAN+rVV10 spin–orbit single point with a search for a lower electronic state in our DFT code, 4 runs (109 atoms): 21 to 44 s each on one H100."]}